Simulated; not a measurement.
{"material": "amorphous As₂₂Se₇₈", "family": "infrared chalcogenide glasses", "design": {"base": "Se", "second": "As", "second_percent": 22, "third": null, "third_percent": 0, "fourth": null, "fourth_percent": 0}, "nominal_atomic_percent": {"As": 22.0, "Se": 78.0}, "method": "One cell of this glass, which learned potentials quenched from the melt and DFT then relaxed. One cell's values scatter about the glass's. The melts were cooled under a load, which was chosen to bring six trial glasses near their measured densities. So fast a quench leaves more disorder than a real glass has, and the composition may really crystallise or unmix. VASP then calculated the cells in r²SCAN+rVV10 at one k-point, without spin. A cell counts as relaxed if no force is over 0.15 eV/Å. A learned potential proposes how the ions follow a strain or a field, and directions in which it slides are pinned. That can leave one cell's modulus a fifth too high. The moduli are Voigt's averages, an upper bound. Neighbours are counted within 0.4 Å of the sum of their covalent radii but not across four-membered rings, and their means are over the atoms. The mean bond length averages each kind of bond's median. The formation energy is from the elements' crystals and molecules, whose runs had their own cutoff and k-meshes, with no correction. The electrons' responses are plain r²SCAN's. The spectrum is of independent electrons on a finer mesh, with the empty bands raised by HSE06's shift. Tauc's line is fitted where α is 100,000 to 400,000 per cm. The index is at 1550 nm, from that spectrum alone. The index leaves out the defects' absorption, below the Tauc gap or under 0.25 eV in r²SCAN. A nearly gapless cell's index can be a fifth from the others'.", "check_against_measurements": {"summary": "Against measurements on chalcogenide films and glasses, this method's mean error, and its root-mean-square error in a change, were: density 3% low and 4% (32 cases, and 1 with no value); Young's modulus 14% low and 20% (32 cases); index 7% high and 11% (18 cases); dielectric constant κ 4% high and 24% (8 cases, and 2 with no value); Tauc gap 22% low and 29% (27 cases). Over amorphous materials of all sorts, they were 1% high and 2% for 50 bond lengths, and 1% high and 13% for 53 coordination numbers. Between like materials the Tauc gap did no better than predicting no change. There were too few cases to judge dielectric constant κ. No formation energy or thermal conductivity was compared.", "properties": {"density": {"bar": "met", "least_change_taken_as_resolved": "10%"}, "Young's modulus": {"bar": "missed, with an error in a change of 20%, against a bar of 13% and 44% for predicting no change", "least_change_taken_as_resolved": "22%"}, "refractive index": {"bar": "missed, with an error in a change of 11%, against a bar of 3.5% and 22% for predicting no change", "least_change_taken_as_resolved": "13%"}, "mean bond length": {"bar": "missed, with an error in a change of 2.7% among films, against a bar of 2% and 22% for predicting no change", "least_change_taken_as_resolved": "4%"}, "mean coordination number": {"bar": "missed, with an error in a change of 13% (15% among films), against a bar of 10% and 69% for predicting no change", "least_change_taken_as_resolved": "17%"}}, "failed": {"Tauc gap, between like materials": "an error in a change of 29%, against a bar of 9% and 24% for predicting no change"}}, "atoms_in_the_cell": {"As": 22, "Se": 78}, "density_g_per_cm3": 4.411, "youngs_modulus_gpa": 11.186, "mean_coordination": 2.22, "mean_bond_length_angstrom": 2.398, "formation_energy_ev_per_atom": 0.015, "static_dielectric_constant": 10.949, "refractive_index": 2.817, "tauc_gap_ev": 1.39, "bulk_modulus_gpa": 11.832, "shear_modulus_gpa": 4.166, "electronic_dielectric_constant": 7.693, "hse06_gap_between_levels_at_gamma_ev": 1.557, "failures": [], "structure_from_the_learned_potential": {"cubic_cell_side_angstrom": 14.369, "positions_angstrom": {"As": [[7.625, 11.102, 6.744], [3.209, 13.751, 10.557], [6.836, 5.139, 10.336], [8.55, 7.141, 2.393], [10.714, 1.982, 12.607], [3.488, 3.517, 13.849], [1.06, 10.362, 3.157], [3.991, 3.391, 8.116], [3.049, 11.363, 6.845], [6.836, 1.681, 4.612], [14.093, 7.495, 13.537], [6.739, 7.619, 8.106], [14.265, 13.62, 7.204], [13.276, 12.761, 1.968], [13.165, 5.592, 1.879], [13.691, 8.35, 10.317], [1.954, 10.9, 12.155], [10.297, 1.447, 5.859], [6.96, 2.388, 13.854], [7.199, 5.311, 5.32], [13.892, 13.847, 10.483], [7.777, 10.539, 13.551]], "Se": [[3.456, 1.139, 7.438], [10.498, 12.853, 11.352], [0.013, 10.321, 5.362], [3.942, 8.371, 2.522], [13.414, 9.536, 12.415], [11.414, 8.45, 3.829], [2.893, 13.793, 2.486], [12.056, 4.887, 6.113], [1.58, 4.906, 6.715], [5.684, 6.584, 14.092], [2.461, 4.023, 2.914], [9.691, 6.981, 4.488], [11.637, 2.142, 2.161], [4.552, 10.226, 8.357], [9.036, 10.459, 3.68], [12.196, 1.106, 4.289], [9.877, 11.36, 1.618], [12.349, 6.565, 7.743], [8.412, 4.327, 14.013], [7.901, 7.548, 12.194], [5.237, 2.98, 1.039], [6.628, 13.614, 0.618], [8.305, 5.785, 8.536], [2.085, 11.052, 0.212], [9.566, 4.052, 11.977], [4.531, 1.109, 11.692], [1.764, 9.352, 6.561], [1.606, 8.026, 2.778], [10.986, 13.167, 2.692], [2.604, 8.567, 12.007], [6.827, 5.577, 2.938], [4.153, 11.868, 11.752], [13.282, 10.348, 2.027], [12.022, 7.02, 0.327], [10.099, 10.133, 12.737], [9.447, 11.216, 8.345], [5.502, 3.575, 5.327], [11.133, 3.079, 7.425], [5.086, 6.563, 9.551], [12.004, 13.362, 6.674], [4.496, 8.579, 0.256], [8.933, 2.839, 4.351], [10.659, 13.273, 13.633], [0.454, 2.961, 5.951], [13.719, 6.247, 11.484], [11.171, 4.393, 2.551], [3.539, 12.943, 0.389], [7.307, 0.52, 6.7], [1.174, 5.08, 8.994], [9.82, 8.447, 11.091], [10.585, 8.114, 7.78], [4.66, 13.23, 3.964], [11.247, 10.454, 7.083], [7.997, 13.046, 5.349], [7.424, 12.841, 12.891], [8.142, 0.987, 1.068], [14.219, 3.497, 13.485], [6.12, 11.977, 8.402], [4.327, 11.069, 4.793], [5.747, 7.14, 5.967], [14.22, 1.12, 8.797], [0.312, 12.041, 9.083], [13.046, 13.175, 13.975], [4.418, 5.348, 12.526], [7.277, 9.217, 2.843], [1.404, 14.187, 12.04], [6.482, 1.087, 10.426], [13.297, 7.014, 3.87], [2.653, 3.503, 10.129], [6.315, 2.947, 8.938], [10.311, 0.827, 10.55], [6.557, 9.449, 11.768], [0.527, 2.62, 2.644], [0.877, 1.8, 0.506], [2.358, 1.628, 5.42], [12.974, 2.413, 11.822], [1.686, 8.702, 9.853], [2.377, 5.153, 0.894]]}}, "structure_relaxed_by_dft": {"cubic_cell_side_angstrom": 14.325, "positions_angstrom": {"As": [[7.859, 11.324, 7.031], [3.136, 13.651, 10.534], [6.766, 5.153, 10.118], [8.622, 7.173, 2.528], [10.458, 2.023, 12.313], [3.512, 3.613, 13.69], [1.116, 10.124, 3.312], [4.067, 3.347, 8.091], [3.051, 11.093, 6.909], [6.685, 1.684, 4.449], [13.954, 7.532, 13.622], [6.592, 7.501, 7.82], [0.209, 13.596, 7.31], [13.396, 12.574, 2.29], [13.051, 5.517, 1.695], [13.668, 8.406, 10.365], [1.823, 10.82, 12.235], [10.011, 1.468, 5.813], [6.871, 2.513, 13.652], [6.954, 5.304, 5.083], [13.695, 13.815, 10.565], [7.664, 10.333, 13.464]], "Se": [[3.358, 1.118, 7.4], [10.537, 12.149, 11.948], [0.146, 9.832, 5.542], [4.043, 8.366, 2.491], [13.364, 9.594, 12.475], [11.468, 8.115, 4.088], [2.96, 13.79, 2.551], [11.81, 4.617, 6.353], [1.641, 4.929, 6.898], [5.758, 6.745, 13.884], [2.434, 4.138, 2.776], [9.554, 6.86, 4.711], [11.574, 2.019, 2.236], [4.705, 10.191, 8.429], [9.118, 10.478, 3.831], [12.129, 1.823, 4.51], [9.861, 11.606, 1.788], [12.279, 6.246, 7.925], [8.303, 4.462, 13.789], [8.25, 7.654, 11.262], [5.211, 3.038, 0.972], [6.612, 13.575, 0.654], [7.976, 5.486, 8.046], [1.769, 11.237, 0.357], [9.369, 4.19, 11.709], [4.529, 0.979, 11.701], [2.011, 8.941, 6.618], [1.757, 7.848, 2.836], [11.144, 13.14, 2.978], [2.574, 8.506, 12.178], [6.786, 5.635, 2.686], [4.021, 11.749, 11.747], [13.242, 10.166, 2.288], [11.85, 7.182, 0.466], [10.068, 10.11, 13.008], [9.508, 12.241, 8.546], [5.277, 3.562, 5.104], [10.691, 2.883, 7.635], [4.958, 6.558, 9.357], [12.373, 13.052, 6.209], [4.538, 8.676, 0.231], [8.775, 2.894, 4.276], [10.968, 13.488, 13.834], [0.499, 3.047, 5.958], [13.581, 6.307, 11.556], [11.002, 4.246, 1.832], [3.514, 12.882, 0.434], [7.119, 0.536, 6.54], [1.186, 4.872, 9.158], [10.242, 8.477, 10.152], [10.588, 7.957, 7.909], [4.672, 13.09, 4.012], [11.363, 11.329, 7.408], [7.88, 12.951, 5.243], [7.197, 12.612, 12.894], [8.124, 1.035, 0.818], [14.299, 3.481, 13.152], [6.038, 12.119, 8.409], [4.288, 10.928, 4.827], [5.468, 7.114, 5.727], [13.961, 1.086, 8.808], [0.356, 12.042, 9.122], [13.247, 12.939, 14.223], [4.473, 5.462, 12.376], [7.354, 9.249, 2.997], [1.325, 14.135, 12.011], [6.431, 0.863, 10.381], [13.224, 6.548, 3.927], [2.809, 3.359, 10.183], [6.345, 2.796, 8.954], [10.194, 0.855, 10.364], [6.854, 9.532, 11.288], [0.487, 2.721, 2.489], [0.883, 1.856, 0.376], [2.374, 1.702, 5.355], [12.84, 2.353, 11.679], [1.752, 8.652, 9.976], [2.417, 5.273, 0.755]]}}, "run_times": ["melt and quench on a learned NEP in LAMMPS, and an anneal on PET-MAD-S 1.6, 6 runs (100 atoms): 903 to 1,246 s each on 4 vCPUs (AMD EPYC).", "r²SCAN+rVV10 relaxation in VASP, 6 runs (100 atoms): 630 to 1,964 s each on 16 vCPUs (AMD EPYC, Intel Xeon).", "r²SCAN response to a field in VASP, 4 runs (100 atoms): 1,509 to 1,774 s each on 16 vCPUs (AMD EPYC).", "r²SCAN+rVV10 force constants in VASP, 4 runs (100 atoms): 351 to 627 s each on 16 vCPUs (AMD EPYC, Intel Xeon).", "r²SCAN+rVV10 elastic constants in VASP, 6 runs (100 atoms): 636 to 1,133 s each on 16 vCPUs (AMD EPYC).", "HSE06 levels in VASP, 4 runs (100 atoms): 142 to 315 s each on 16 vCPUs (AMD EPYC, Intel Xeon).", "r²SCAN optical spectrum in VASP, 4 runs (100 atoms): 361 to 543 s each on 16 vCPUs (AMD EPYC, Intel Xeon)."]}